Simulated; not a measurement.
{"formula": "SrMg3Sn2", "space_group": "C2/m", "property": "Bader charges", "method": {"name": "r²SCAN, with Bader's analysis of the density", "program": "our DFT code", "known_error": "In our tests on over 100 crystals, our DFT code's and VASP's mean charges of an element differed by 0.01 e in the median, and by about 0.3 e at most, in perchlorates, where our DFT code's match a calculation with all the electrons."}, "notes": ["Sites are numbered by element in the order of the structure's list, and are given only where an element's atoms differ by 0.05 e or more.", "A Bader charge is not an oxidation state: in a salt it's usually smaller, and in an alloy it also counts how the atoms share the space.", "Our own script averages the atoms' charges, and gives any maximum of the density on a bond between two like atoms of a non-metal or metalloid to those atoms.", "Electrons between the atoms, as in an electride, count as an atom's unless the density has a maximum there.", "The values leave out spin–orbit coupling."], "structure": {"cell": {"a": 18.131, "b": 4.645, "c": 8.779, "beta": 116.81}, "sites": [["Sr", "4i", 0.1422, 0, 0.0571], ["Mg", "4i", 0.0468, 0, 0.3879], ["Mg", "4i", 0.3161, 0, 0.5473], ["Mg", "4i", 0.4058, 0, 0.3304], ["Sn", "4i", 0.2051, 0, 0.7046], ["Sn", "4i", 0.4863, 0, 0.8231]], "relaxed_in": "r²SCAN", "starting_structure": "a calculated one from the Alexandria database"}, "values": {"mean_charges_e": {"Sr": 1.41, "Mg": 1.29, "Sn": -2.63}, "charges_of_unlike_sites_e": {"Mg1": 1.14, "Mg2": 1.43, "Mg3": 1.28, "Sn1": -2.92, "Sn2": -2.34}, "mean_basin_volumes_Å3": {"Sr": 22.6, "Mg": 10.1, "Sn": 56.1}}, "ground_state": {"method": "r²SCAN", "program": "our DFT code", "energy_above_hull_meV_per_atom": 51, "magnetic_order": "none"}, "notes_on_the_results": {"notes": ["The remaining notes are on the crystal's structure and ground state.", "Another structure of this formula, one from Alexandria in space group C2/m too but with its atoms arranged differently, lies 16 meV per atom below the crystal."]}, "run_times": {"this_property": ["Our DFT code, r²SCAN single point with Bader charges (12 atoms, 288 k-points): 16 s on 16 vCPUs (AMD EPYC)."]}}